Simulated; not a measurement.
{"formula": "Ba2ZnTeO6", "space_group": "Fm-3m", "property": "Raman spectrum", "method": {"name": "harmonic modes at Γ, from force constants, Born charges and Raman tensors by perturbation theory in r²SCAN, with Placzek's formula for a powder's areas at 532 nm and 300 K, off resonance", "program": "The DFT code, with our own scripts for the modes, their symmetries and their areas", "known_error": "In our tests on 40 insulators, half of 110 measured Raman lines were met within 1.4%, and nine in ten within 7%; the line of largest area was the one that is measured strongest in 8 of 10 crystals (whose spectra we took from memory), and no efficiency was set against a measured one."}, "notes": ["Strongest means of largest area. Widths aren't calculated, and a narrow line may stand taller.", "Only a few kinds of bond are examined in naming a mode's motion, so it may also stretch others.", "The values leave out spin–orbit coupling.", "The remaining notes are on the crystal's structure and ground state.", "The gap of an oxide of Zn, Cd, In or tetravalent Sn in r²SCAN is often half the real one."], "caution": "Some of these results are doubtful; see the notes after them.", "values": {"lines_allowed_by_symmetry": 4, "strongest_line_cm-1": 697, "strongest_line_percent_of_area": 88, "strongest_line_efficiency_1e-9_per_cm_per_sr": 1200, "total_efficiency_1e-9_per_cm_per_sr": 1400, "lines": [{"frequency_cm-1": 125, "symmetry": "T2g", "area_percent_of_strongest": 2, "kinetic_energy_and_motion": "Ba 100%"}, {"frequency_cm-1": 387, "symmetry": "T2g", "area_percent_of_strongest": 3, "kinetic_energy_and_motion": "O 100%"}, {"frequency_cm-1": 480, "symmetry": "Eg", "area_percent_of_strongest": 9, "kinetic_energy_and_motion": "O 100%; stretches Te–O"}, {"frequency_cm-1": 697, "symmetry": "A1g", "area_percent_of_strongest": 100, "kinetic_energy_and_motion": "O 100%; stretches Te–O"}], "optical_modes_by_where_symmetry_allows_them": {"Raman": "A1g + Eg + 2T2g", "infrared": "4T1u", "neither Raman nor infrared": "T1g + T2u"}, "mean_electronic_permittivity": 4.28}, "structure": {"cell": {"a": 8.148}, "sites": [["Ba", "8c", 0.25, 0.25, 0.25], ["Zn", "4a", 0, 0, 0], ["Te", "4b", 0.5, 0.5, 0.5], ["O", "24e", 0.2617, 0, 0]], "relaxed_in": "r²SCAN", "starting_structure": "a calculated one from the Materials Project"}, "ground_state": {"method": "r²SCAN", "program": "dft", "energy_above_hull_meV_per_atom": 0, "magnetic_order": "none"}, "notes_on_the_results": {"notes": ["In the vibration at 697 cm⁻¹, with the largest move of an atom taken as 0.1 Å, the first-order changes of length include +0.10 Å for Te–O (1.94 Å long) and −0.10 Å for Zn–O (2.13 Å long).", "With a least direct gap of only 1.56 eV in r²SCAN, the Raman strengths are rough, and in our test a gap of 1.2 eV gave ZnO the wrong strongest line. They grow fast as a gap narrows, so any error in the gap shows in them, and a laser of 2.33 eV that is near the real gap, or above it, gives other strengths, by resonance.", "A separate calculation of its harmonic spectrum, by frozen waves, found no imaginary mode at its own wavevectors."]}, "run_times": {"this_property": ["r²SCAN DFPT Γ-point phonons, permittivity and Born charges with their ground state (10 atoms, 5×5×5 k-mesh, further k-points of its own for the field's response): 47 s on 4 vCPUs (Intel Xeon 6975P-C).", "r²SCAN DFPT Raman tensors and χ⁽²⁾ with their ground state (10 atoms, 4×4×4 k-mesh, 7×7×7 k-mesh for the density and further k-points of its own for the field's response): 66 s on 16 vCPUs (AMD EPYC).", "Together these used 21 vCPU-minutes."]}}